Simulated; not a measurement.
{"formula": "Co2MoGa", "space_group": "Fm-3m", "property": "relaxed structure and formation energy", "method": {"name": "r²SCAN", "program": "dft", "known_error": "On magnetic metals in our tests, it missed measured formation enthalpies by 0.08 eV per atom and volumes by 2% on average. Its competing phases and elements may have used any of our builds. Put on one zero, their energies agreed within 0.13 meV per atom in nine of ten, but about one magnetic run in fifty ended in another state."}, "notes": ["A learned potential took the relaxation's first steps, and DFT finished it. No distortion of lower symmetry was looked for, except any that an order of spins or orbitals brings, so the crystal may be unstable against one.", "The hull is built from a list of measured and predicted phases of these elements, in the same method. Most of those were relaxed by a learned potential and then loosely by DFT, which in a few left the potential's cell as it was.", "In our tests the cohesive energies of 22 transition metals missed by 0.4 eV per atom on average, and a compound carries its elements' errors in proportion.", "The states at the Fermi level are averaged over about 0.1 eV.", "Our list of phases has no other structure of this formula, so none was compared.", "r²SCAN puts the magnetic metals Cr, Fe and Co too low in energy beside many of their compounds, so one that has been made can seem unstable, most of all where that element is among its competing phases. In our tests, the formation energies of CoSb, Co₂P, Zr₂Co, HfCo₂, FeGe, FeSi and Cr₃Si lay about 0.1 to 0.2 eV per atom above measured ones, but those of Pt's alloys with Cr or Fe (CrPt₃, FePt, FePt₃ and Fe₃Pt) lay about as far below.", "r²SCAN can give a metal moments that are too large, or that the real one lacks, and can choose the wrong order."], "caution": "Some of these results are doubtful; see the notes after them.", "values": {"formation_energy_eV_per_atom": -0.076, "energy_above_hull_meV_per_atom": 49, "cohesive_energy_eV_per_atom": 4.56, "band_gap_eV": 0.0, "states_at_fermi_level_per_eV_per_atom": 0.67, "unenhanced_sommerfeld_coefficient_mJ_per_K2_per_mol_of_atoms": 1.57, "density_g_per_cm3": 9.37, "volume_Å3_per_atom": 12.57, "magnetic_order": "ferromagnetic", "kind_of_order_is_decided_in_this_method": true, "net_moment_μB_per_formula_unit": 2.99, "dimensions_of_bonding": 3, "is_polar": false, "nearest_neighbours_Å": {"Co–Ga": 2.54, "Co–Mo": 2.54}, "neighbours": {"Co": "4 Mo at 2.54 Å, 4 Ga at 2.54 Å and 6 Co at 2.93 Å", "Mo": "8 Co at 2.54 Å and 6 Ga at 2.93 Å", "Ga": "8 Co at 2.54 Å and 6 Mo at 2.93 Å"}, "lowest_mixture_of_other_formulas": [{"formula": "CoGa", "space_group": "Pm-3m", "share_of_atoms": 0.333, "formation_energy_eV_per_atom": -0.189, "structure_is_from": "the Materials Project"}, {"formula": "Mo3Ga", "space_group": "Pm-3n", "share_of_atoms": 0.333, "formation_energy_eV_per_atom": -0.187, "structure_is_from": "the Materials Project"}, {"formula": "Co", "share_of_atoms": 0.333}], "energy_above_that_mixture_meV_per_atom": 49}, "structure": {"cell": {"a": 5.858}, "sites": [["Co", "8c", 0.25, 0.25, 0.25], ["Mo", "4a", 0, 0, 0], ["Ga", "4b", 0.5, 0.5, 0.5]], "relaxed_in": "r²SCAN", "before_relaxation": {"source": "a calculated one from the Alexandria database", "space_group": "I4/mmm", "cell": {"a": 3.789, "c": 7.012}, "sites": [["Co", "4d", 0, 0.5, 0.25], ["Mo", "2a", 0, 0, 0], ["Ga", "2b", 0, 0, 0.5]]}}, "notes_on_the_results": {"notes": ["The crystal's relaxation moved far from the starting structure.", "The crystal's relaxation began in space group I4/mmm with 4 atoms in the primitive cell, and ended within 0.03 Å of the higher symmetry of space group Fm-3m.", "The formation energy is relative to ferromagnetic fcc Co (lower in r²SCAN than its usual form), bcc Mo and α-Ga."]}, "run_times": {"relaxation_and_ground_state": ["The learned potential PET-OMat, first guess at the structure, which DFT may not use (4 atoms): 7 s on 4 vCPUs (AMD EPYC).", "r²SCAN single point, 17 runs: from 6 s (4 atoms, 9×9×9 k-mesh, light settings) to 46 s (8 atoms, 864 k-points, spin-polarised) on 4 vCPUs (Intel Xeon), summing to 4.9 min.", "r²SCAN single point (16 atoms, 432 k-points, spin-polarised): 59 s on 16 vCPUs (Intel Xeon).", "r²SCAN relaxation, 2 runs (4 atoms, spin-polarised): 23 s (9×9×9 k-mesh, 4 steps) and 32 s (800 k-points, 8 steps) on 4 vCPUs (Intel Xeon).", "r²SCAN relaxation, 3 runs (spin-polarised): from 8 s (4 atoms, 16×16×16 k-mesh, 2 steps) to 46 s (16 atoms, 243 k-points, 6 steps) on 16 vCPUs (Intel Xeon), summing to 67 s.", "r²SCAN single point with band energies, 2 runs (4 atoms, 16×16×16 k-mesh, spin-polarised): 22 s (bands at 5 k-points) and 23 s (bands at 145 k-points) on 4 vCPUs (Intel Xeon).", "Together these used 60 vCPU-minutes."]}}